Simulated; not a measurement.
{"formula": "Rb6InP3S14", "space_group": "C2/c", "property": "point defect", "of": {"defect": "Br on S's site", "site": ["S", "8f", 0.075, 0.0473, 0.3519]}, "method": {"name": "r²SCAN+rVV10 supercell at one k-point, searched from several starting structures in PBEsol, corrected for its size, and set against HSE06's band edges", "program": "VASP 6.6.1, with our DFT code for the band edges and the permittivity, and pydefect 0.10.1 for the correction"}, "notes": ["Br₂ is taken as no richer than at 1000 K and 1 bar, and all else is at 0 K.", "The remaining notes are on the crystal's structure and ground state.", "The gap in r²SCAN+rVV10 is typically 20 to 30% too narrow, by our tests."], "caution": "Some of these results are doubtful; see the notes after them.", "structure": {"cell": {"a": 19.552, "b": 10.961, "c": 12.952, "beta": 107.24}, "sites": [["Rb", "8f", 0.0932, 0.118, 0.0877], ["Rb", "8f", 0.1171, 0.3183, 0.4891], ["Rb", "8f", 0.215, 0.1143, 0.852], ["In", "4e", 0, 0.632, 0.25], ["P", "4e", 0, 0.943, 0.25], ["P", "8f", 0.1938, 0.4678, 0.8294], ["S", "8f", 0.0435, 0.1756, 0.66], ["S", "8f", 0.0428, 0.4803, 0.1288], ["S", "8f", 0.075, 0.0473, 0.3519], ["S", "8f", 0.1257, 0.3921, 0.239], ["S", "8f", 0.1302, 0.3747, 0.9052], ["S", "8f", 0.2325, 0.3621, 0.7343], ["S", "8f", 0.233, 0.0707, 0.5667]], "relaxed_in": "r²SCAN+rVV10", "starting_structure": "a measured one from the Crystallography Open Database"}, "values": {"host_band_gap_eV": 3.06, "stable_charges": [1, 0, -1], "transition_levels": [{"charges": "+1/0", "above_valence_band_eV": 1.53, "below_conduction_band_eV": 1.53}, {"charges": "0/-1", "above_valence_band_eV": 1.8, "below_conduction_band_eV": 1.26}], "formation_energy_with_fermi_level_at_valence_band_top_eV": {"+1": 0.03, "0": 1.56, "-1": 3.37}, "formation_energy_with_fermi_level_in_mid_gap_eV": 1.56, "growth_for_these_energies": {"favours_the_defect": "most", "chemical_potentials_from_elements_at_0_K_eV": {"Br": -1.08, "S": -0.06}, "in_equilibrium_with": ["Br₂ gas at 1000 K and 1 bar", "solid Rb₂InP₂S₇ (structure by analogy)", "solid RbBr from the Materials Project", "solid Rb₂P₂S₆ from the Materials Project"]}, "unpaired_electrons": {"+1": 0, "0": 1, "-1": 0}, "capture_of_a_carrier": {"charge_before": 0, "captures": "hole", "zero_phonon_line_eV": 1.53, "relaxation_energy_eV": 1.09, "mean_phonon_energy_meV": 24, "huang_rhys_factor": 45.6, "classical_barrier_to_nonradiative_capture_eV": 0.04, "emission_peak_if_radiative_eV": null, "emission_width_at_300_K_eV": null}}, "ground_state": {"method": "r²SCAN+rVV10", "program": "our DFT code", "energy_above_hull_meV_per_atom": 0, "magnetic_order": "none"}, "notes_on_the_results": {"notes": ["Charges from +1 to −1 were calculated, in a supercell of 48 atoms whose images lie 11.0 Å apart. There, at one mean-value k-point, away from Γ, VASP relaxed 14 defect structures with PBEsol, and then, with r²SCAN+rVV10, the best at each charge that the defect held. A relaxation stops, often at its first step in the second functional, once it is predicted to gain under 4 meV more in the first or 8 meV in the second, and that gain is counted. One that runs out of steps may have up to 50 meV left. The size correction (after Kumagai and Oba) uses a static permittivity of 6.1 to 8.3 by axis. Of three sites it is on the one that is lowest at a charge of +1, by 0.51 and 1.21 eV in PBEsol. Its other charges were started only there, and on another site its levels may differ. Of the seven sites that S has, only three were calculated.", "Aligned by the mean electrostatic potential, HSE06's valence-band top lies 0.42 eV below r²SCAN+rVV10's, and its conduction-band bottom 0.24 eV above r²SCAN+rVV10's, whose gap is 2.40 eV with the supercell's settings. Unless it is said below, a deep level stays put while those edges move, so its depth changes by that edge's shift.", "At a charge of +1, it has 1 P at 2.37 Å, where S had 1 P at 2.01 Å. At a charge of 0, with one unpaired electron and 70% of the atoms' spin on one P, one Br and one S, it has 1 P at 2.87 Å, 3 Rb at 3.21 to 3.49 Å and 1 S at 3.37 Å, where S had 1 P at 2.01 Å, 2 Rb at 3.26 to 3.68 Å and 1 S at 3.50 Å, and lies 0.5 Å off the site. At a charge of −1, it has 1 P at 3.09 Å, 4 Rb at 3.13 to 3.43 Å and 3 S at 3.32 to 3.71 Å, where S had 1 P at 2.01 Å, 2 Rb at 3.26 to 3.48 Å and 3 S at 3.31 to 3.50 Å, and lies 0.8 Å off the site, and one S atom has moved 1.1 Å away from the defect's site.", "At a charge of 0 the defect can capture a hole from the valence-band top, which frees 1.53 eV. The atoms then move, by 7.6 amu^½ Å in mass-weighted distance, and give 1.09 eV to phonons, so the emission peaks at 0.44 eV. Of that relaxation, 0.15 eV is the correction for the cell's size, mostly for the ions' polarisation beyond it. The motion and its forces are only those within the cell. By the forces that set off that motion, the phonons' mean energy is 24 meV, and so the Huang–Rhys factor is 46. That makes the band 0.38 eV wide at half its height in the cold, and 0.58 eV at 300 K. The two states' parabolas cross 0.04 eV up, which is the classical barrier to capture without light. Any error in HSE06's gap passes into these energies. Stiff modes rule the phonons' mean energy, so the Huang–Rhys factor is a lower bound. By these energies so much of what the capture frees goes to phonons that it would hardly give light, so its peak and width are only for information. The hole is taken from its band's edge, though by this method it first traps itself in this crystal, by 0.35 eV, which would lower the zero-phonon line by as much. In our tests in GaN, this method's emission peaks were 0.15 to 0.9 eV too low.", "Only the nearest neighbours are listed, so longer bonds may be left out. HSE06 often makes so wide a gap too narrow, by a few tenths of an eV or, in the widest, by over 2 eV, so levels may lie further from one edge or both than is given, and one just inside the true gap may be missed. The edges' error also passes into the formation energies of charged states, and of those with a shallow or localised carrier."], "on_the_method": {"known_error": "Twenty donors' levels were 0.15 eV from measured ones on average, but the seven deeper than 0.1 eV were 0.4 off and the worst 1.4; formation energies were 0.5 eV off for Schottky and Frenkel pairs, nearly all in halides, and a like calculation of neutral oxygen vacancies was 0.8 eV off."}}, "run_times": {"this_property": ["Our DFT code, r²SCAN single point, 2 runs (48 atoms): 12 s (15 k-points) and 24 s (30 k-points) on 16 vCPUs (AMD EPYC).", "Our DFT code, r²SCAN single point with band energies, 4 runs (48 atoms): from 16 s (15 k-points, bands at 6 k-points) to 37 s (18 k-points, bands at 4 k-points) on 16 vCPUs, summing to 1.8 min.", "Our DFT code, HSE06 single point with band energies (48 atoms, 4 k-points, bands at 1 k-point): 5.2 min on 32 vCPUs (Intel Xeon).", "Our DFT code, r²SCAN DFPT Γ-point phonons, permittivity and Born charges with their ground state (48 atoms, 15 k-points, further k-points of its own for the field's response): 9.5 min on 16 vCPUs (Intel Xeon).", "pydefect, finite-size charge corrections, 15 runs: 2 to 3 s each on 4 vCPUs (AMD EPYC), summing to 39 s.", "Its runs, timed or not, include those on the perfect crystal, and any on an element, but not those behind its hull of competing phases."]}}